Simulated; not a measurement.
{"formula": "BaSnN2", "space_group": "I-42d", "property": "spin–orbit splittings at the band edges", "method": {"name": "r²SCAN with spin–orbit coupling", "program": "dft", "known_error": "In our tests on 11 semiconductors with no atom heavier than tellurium, r²SCAN's split-off energies were typically 5% under the measured ones (in Carrier and Wei, arXiv:cond-mat/0403409), while its gaps are usually too narrow, and its spin splittings have had only one test against measurement (Sakano et al., arXiv:1205.3005)."}, "notes": ["The bands, and so the gap, were made self-consistent with spin–orbit coupling, with no atom moved.", "Coordinates of k are in the reciprocal axes of the conventional cell.", "The remaining notes are on the crystal's structure and ground state.", "The gap in r²SCAN is typically 20 to 30% too narrow, by our tests."], "values": {"r²SCAN_gap_without_the_coupling_eV": 1.92, "r²SCAN_gap_with_the_coupling_eV": 1.91, "valence_top_at": "near k = (0.15, 0.14, 0)", "conduction_bottom_at": "Γ", "valence_spin_splitting_meV": 7, "conduction_spin_splitting_meV": 0, "conduction_spin_splitting_coefficient_α_eV_Å": "under 0.05"}, "structure": {"cell": {"a": 6.135, "c": 7.884}, "sites": [["Ba", "4a", 0, 0, 0], ["Sn", "4b", 0, 0, 0.5], ["N", "8d", 0.3362, 0.25, 0.125]], "relaxed_in": "r²SCAN", "starting_structure": "a calculated one from the Alexandria database"}, "ground_state": {"method": "r²SCAN", "program": "dft", "energy_above_hull_meV_per_atom": 82, "magnetic_order": "none"}, "notes_on_the_results": {"notes": ["Without the coupling, neither edge is a threefold level that lies clear of the other bands, so no split-off energy is given.", "Spins at the valence edge: the band's two branches lie 7.4 meV apart. The edge is a valley away from the k-points at which time reversal makes them meet, so it has no linear coefficient.", "Spins at the conduction edge: the band's two branches lie within 1 meV of each other. Near Γ they have no splitting that is linear in k, or one with a coefficient under 0.05 eV Å."]}, "run_times": {"this_property": ["r²SCAN+SOC single point with band energies (8 atoms, 75 k-points, with a search for the band edges over many further k-points): 12 s on 16 vCPUs (AMD EPYC)."]}}